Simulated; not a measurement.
{"material": "amorphous Hf₀.₆Nb₀.₄O₂.₂ on SiGe₃", "family": "amorphous insulators on silicon, germanium and other cubic channels", "design": {"channel": "SiGe3", "host": "Hf", "guest": "Nb", "share": 0.4, "nitrogen": 0}, "what": "one periodic stack of amorphous Hf₀.₆Nb₀.₄O₂.₂ and SiGe₃(001), with two interfaces", "formula": "Hf21Nb14Ge64O93Si24", "method": "A stack is periodic, with two abrupt interfaces on SiGe₃(001), and has no native oxide, interlayer, hydrogen or fixed charge. The insulator has just enough extra anions to take the electrons of the faces' cut bonds. The channel is an unstrained, ordered cell of eight atoms, and not a random alloy. The insulator was melted and quenched between the faces by the learned potential PET-MAD, with every mass set to 25 u, under restraints that keep the channel whole, its back bonds free of anions, the anions apart and the film unpolarised. Then r²SCAN relaxed it for up to about eight steps at one k-point, with the channel's inner planes held, and lined up the two sides by the potentials at their atoms. The insulator's edges are medians over 6 cells of the glass alone, which PET-MAD quenched and r²SCAN relaxed. They are from PBE0 with 1/ε∞ of exact exchange, in one snapshot of PET-MAD's zero-point and 300 K vibrations. The channel's edges are HSE06's at r²SCAN's lattice, with the valence edge raised as spin–orbit coupling raises r²SCAN's. The code is our DFT code, but for the channel's lattice and spin–orbit shift and the glass's ε∞, which are VASP's.", "check_against_measurements": {"summary": "This method failed its check, against internal photoemission from one group on 12 channels and photoemission from seven groups on silicon. Between channels, a change in the insulator's conduction edge over the channel's valence edge was 0.68 eV off (root mean square), where 0.5 was allowed and predicting no change gives 0.70. A change of insulator was 0.69 eV off for electrons, against 0.64, and 0.87 for holes, against 0.92. Without silica, both were about twice as far off as predicting no change. Against internal photoemission, the conduction edges of insulators other than silica lay 0.5 eV too low on silicon, on average, and 0.5 eV too high on germanium. Barriers for holes were 0.7 eV too high on average, and Al₂O₃'s and HfO₂'s on silicon 0.9 to 2.3 eV too high. Nine of the alloy channels weren't compared, SiGe among them. The channel's gap, which the barrier for electrons subtracts, is unchecked, as are the density, the permittivity and the bonds.", "properties": {}}, "caveats": ["The potential feels no long-range field, and it sets where the ions near the interface end up, and so the interface's dipole. Melting eight pairs again in r²SCAN moved their mean barriers by up to 0.7 eV, and the standard errors leave that out.", "A stack has a gap if r²SCAN gives it over 0.3 eV at its one k-point. The others are averaged in, and the mean is unsound if they are the majority.", "By our own rule, a cell is partly crystallised if its cations' strongest Bragg peak is over half a perfect crystal's. Glassy ones have 0.15 to 0.4 of it, and some lie between.", "The hybrid's gaps of these glasses can miss those of real films by about 2 eV either way. Silica's is 9.9 eV against a measured 8.9 (Afanas'ev and Stesmans, 2000)."], "this_stack": {"electron_barrier_ev": 1.322, "hole_barrier_ev": 3.374, "r2scan_gap_at_one_k_point_ev": 1.017}, "mean_of_all_stacks": {"electron_barrier_ev": 1.458, "hole_barrier_ev": 3.238, "percent_with_a_gap": 100.0}, "partly_crystallised": false, "strongest_bragg_peak_of_the_cations": 0.422, "mean_atom_of_the_channel_faces": {"bonds_to_insulator_anions": 2.062, "bonds_to_insulator_cations": 0.0, "bonds_along_the_face": 0.0, "share_with_under_four_bonds": 0.0}, "largest_force_left_ev_angstrom": 0.069, "quench_ps": 14.4, "structure_from_learned_potential": {"lattice_angstrom": [[11.229, 0.0, 0.0], [0.0, 11.229, 0.0], [0.0, 0.0, 31.841]], "sites_fractional": [["Ge", 0.0002, 0.9899, 0.434], ["Ge", 0.2718, 0.2698, 0.44], ["Ge", 0.9725, 0.4807, 0.4427], ["Ge", 0.2324, 0.7692, 0.4389], ["Ge", 0.456, 0.9676, 0.4459], ["Ge", 0.7557, 0.2694, 0.4411], ["Ge", 0.4822, 0.4823, 0.4364], ["Ge", 0.7854, 0.7781, 0.441], ["Ge", 0.3702, 0.1182, 0.3977], ["Ge", 0.3592, 0.6249, 0.3986], ["Ge", 0.8638, 0.1234, 0.3979], ["Ge", 0.8695, 0.6224, 0.3952], ["Si", 0.123, 0.3773, 0.399], ["Si", 0.123, 0.8793, 0.388], ["Si", 0.6255, 0.3776, 0.3942], ["Si", 0.6205, 0.8788, 0.4027], ["Si", 0.2511, 0.0018, 0.3509], ["Si", 0.2436, 0.4979, 0.3538], ["Si", 0.7422, 0.9964, 0.355], ["Si", 0.747, 0.4988, 0.352], ["Ge", 0.9988, 0.2487, 0.3551], ["Ge", 0.9983, 0.7458, 0.3512], ["Ge", 0.5007, 0.2462, 0.3539], ["Ge", 0.4997, 0.7489, 0.3565], ["Ge", 0.1264, 0.1236, 0.3086], ["Ge", 0.3736, 0.3764, 0.3086], ["Ge", 0.1264, 0.6236, 0.3086], ["Ge", 0.3736, 0.8764, 0.3086], ["Ge", 0.6264, 0.1236, 0.3086], ["Ge", 0.8736, 0.3764, 0.3086], ["Ge", 0.6264, 0.6236, 0.3086], ["Ge", 0.8736, 0.8764, 0.3086], ["Ge", 0.0014, 0.9986, 0.2635], ["Ge", 0.2486, 0.2514, 0.2635], ["Ge", 0.0014, 0.4986, 0.2635], ["Ge", 0.2486, 0.7514, 0.2635], ["Ge", 0.5014, 0.9986, 0.2635], ["Ge", 0.7486, 0.2514, 0.2635], ["Ge", 0.5014, 0.4986, 0.2635], ["Ge", 0.7486, 0.7514, 0.2635], ["Ge", 0.3736, 0.1236, 0.2194], ["Ge", 0.3736, 0.6236, 0.2194], ["Ge", 0.8736, 0.1236, 0.2194], ["Ge", 0.8736, 0.6236, 0.2194], ["Si", 0.1264, 0.3764, 0.2194], ["Si", 0.1264, 0.8764, 0.2194], ["Si", 0.6264, 0.3764, 0.2194], ["Si", 0.6264, 0.8764, 0.2194], ["Si", 0.2486, 0.9986, 0.1763], ["Si", 0.2486, 0.4986, 0.1763], ["Si", 0.7486, 0.9986, 0.1763], ["Si", 0.7486, 0.4986, 0.1763], ["Ge", 0.0014, 0.2514, 0.1763], ["Ge", 0.0014, 0.7514, 0.1763], ["Ge", 0.5014, 0.2514, 0.1763], ["Ge", 0.5014, 0.7514, 0.1763], ["Ge", 0.1264, 0.1236, 0.1322], ["Ge", 0.3736, 0.3764, 0.1322], ["Ge", 0.1264, 0.6236, 0.1322], ["Ge", 0.3736, 0.8764, 0.1322], ["Ge", 0.6264, 0.1236, 0.1322], ["Ge", 0.8736, 0.3764, 0.1322], ["Ge", 0.6264, 0.6236, 0.1322], ["Ge", 0.8736, 0.8764, 0.1322], ["Ge", 0.006, 0.9973, 0.0863], ["Ge", 0.2535, 0.251, 0.0851], ["Ge", 0.0006, 0.5021, 0.0883], ["Ge", 0.2543, 0.7509, 0.0865], ["Ge", 0.4949, 0.0094, 0.0876], ["Ge", 0.7514, 0.2484, 0.0861], ["Ge", 0.5082, 0.4925, 0.0838], ["Ge", 0.7524, 0.7474, 0.0879], ["Ge", 0.3836, 0.1379, 0.0361], ["Ge", 0.3826, 0.625, 0.0419], ["Ge", 0.8838, 0.1248, 0.0427], ["Ge", 0.8783, 0.6249, 0.0421], ["Si", 0.1345, 0.3896, 0.0462], ["Si", 0.1422, 0.8878, 0.0424], ["Si", 0.6364, 0.3673, 0.0381], ["Si", 0.6329, 0.886, 0.0518], ["Si", 0.2818, 0.9893, 0.9949], ["Si", 0.2335, 0.5269, 0.001], ["Si", 0.7453, 0.0034, 0.0057], ["Si", 0.7863, 0.4729, 0.0001], ["Ge", 0.9993, 0.2764, 0.0036], ["Ge", 0.0331, 0.7392, 0.0031], ["Ge", 0.5455, 0.2248, 0.9803], ["Ge", 0.4976, 0.7844, 0.0062], ["O", 0.7144, 0.1607, 0.6557], ["O", 0.6431, 0.6765, 0.6472], ["O", 0.8079, 0.3338, 0.5563], ["O", 0.443, 0.6187, 0.5844], ["Hf", 0.7355, 0.9912, 0.6244], ["O", 0.7943, 0.736, 0.8282], ["O", 0.5575, 0.7879, 0.517], ["O", 0.6872, 0.8395, 0.8891], ["Hf", 0.9797, 0.49, 0.6692], ["O", 0.495, 0.0179, 0.4966], ["O", 0.0059, 0.238, 0.7712], ["O", 0.1218, 0.7617, 0.725], ["O", 0.9996, 0.7978, 0.9522], ["O", 0.2389, 0.2239, 0.4908], ["Hf", 0.8069, 0.2245, 0.8682], ["O", 0.0725, 0.2312, 0.9575], ["O", 0.6391, 0.6104, 0.8698], ["Nb", 0.7274, 0.6057, 0.6982], ["Hf", 0.3423, 0.4954, 0.9015], ["Hf", 0.1451, 0.2556, 0.9032], ["Nb", 0.7499, 0.224, 0.706], ["O", 0.3523, 0.6725, 0.8875], ["Hf", 0.2968, 0.9874, 0.8878], ["O", 0.8737, 0.0718, 0.5934], ["Nb", 0.0954, 0.1691, 0.5171], ["O", 0.3597, 0.6246, 0.6793], ["O", 0.6474, 0.0252, 0.8524], ["O", 0.8115, 0.4143, 0.8846], ["O", 0.8914, 0.1024, 0.8325], ["O", 0.6533, 0.8821, 0.7933], ["O", 0.992, 0.4843, 0.8148], ["O", 0.4926, 0.7624, 0.829], ["O", 0.6409, 0.0749, 0.5744], ["Hf", 0.9418, 0.4418, 0.5536], ["O", 0.6017, 0.5136, 0.7876], ["Nb", 0.6092, 0.9443, 0.5334], ["O", 0.4629, 0.9118, 0.8981], ["O", 0.9238, 0.8578, 0.4559], ["O", 0.1249, 0.4398, 0.8971], ["Hf", 0.5244, 0.7384, 0.8999], ["O", 0.1528, 0.1001, 0.8695], ["O", 0.9912, 0.5417, 0.4948], ["Hf", 0.016, 0.963, 0.5907], ["O", 0.2936, 0.4643, 0.9612], ["O", 0.7893, 0.0881, 0.7344], ["Hf", 0.2263, 0.6013, 0.7196], ["O", 0.9744, 0.6294, 0.8889], ["O", 0.8838, 0.8544, 0.6248], ["O", 0.8684, 0.3709, 0.4589], ["O", 0.6369, 0.0912, 0.9881], ["O", 0.0005, 0.8551, 0.5418], ["O", 0.1356, 0.6254, 0.9857], ["O", 0.6942, 0.9212, 0.6796], ["O", 0.2997, 0.6765, 0.77], ["Nb", 0.9731, 0.4696, 0.8715], ["O", 0.5037, 0.5719, 0.9347], ["Nb", 0.3015, 0.3842, 0.8008], ["O", 0.7412, 0.9759, 0.5062], ["O", 0.4922, 0.4289, 0.8752], ["O", 0.0619, 0.3272, 0.5344], ["Hf", 0.4868, 0.243, 0.8798], ["Hf", 0.9485, 0.4038, 0.7592], ["O", 0.2508, 0.0348, 0.948], ["O", 0.6529, 0.4713, 0.6958], ["O", 0.7316, 0.5334, 0.958], ["O", 0.1054, 0.8983, 0.6388], ["Hf", 0.0384, 0.8462, 0.7732], ["O", 0.885, 0.3295, 0.6994], ["O", 0.1266, 0.7306, 0.4791], ["O", 0.3472, 0.8592, 0.4607], ["Hf", 0.7541, 0.9068, 0.7368], ["O", 0.4499, 0.3084, 0.807], ["Nb", 0.0524, 0.142, 0.8149], ["O", 0.9298, 0.1397, 0.5107], ["Hf", 0.7842, 0.7059, 0.6001], ["Hf", 0.6377, 0.9936, 0.9233], ["O", 0.1021, 0.7555, 0.8224], ["Hf", 0.7784, 0.1696, 0.5393], ["Nb", 0.6332, 0.4866, 0.9114], ["O", 0.1026, 0.0549, 0.4678], ["O", 0.3196, 0.2996, 0.8969], ["O", 0.7725, 0.9332, 0.9632], ["O", 0.9113, 0.8352, 0.7177], ["O", 0.5715, 0.7935, 0.9577], ["O", 0.6073, 0.2685, 0.7372], ["O", 0.2833, 0.5159, 0.8369], ["O", 0.3741, 0.8792, 0.9922], ["O", 0.9891, 0.2782, 0.8679], ["O", 0.8665, 0.6325, 0.6536], ["Hf", 0.5538, 0.6238, 0.5354], ["O", 0.6988, 0.5896, 0.5651], ["O", 0.8774, 0.9109, 0.7887], ["Nb", 0.4653, 0.6881, 0.6382], ["O", 0.5015, 0.1314, 0.9307], ["O", 0.805, 0.7102, 0.4916], ["O", 0.1026, 0.62, 0.6635], ["O", 0.8904, 0.3818, 0.9841], ["O", 0.437, 0.8364, 0.6319], ["O", 0.9876, 0.4292, 0.6129], ["Nb", 0.0316, 0.7893, 0.8952], ["Nb", 0.6207, 0.3507, 0.7884], ["O", 0.7589, 0.1275, 0.9135], ["O", 0.0854, 0.4649, 0.722], ["O", 0.9312, 0.9024, 0.874], ["O", 0.8696, 0.547, 0.726], ["O", 0.1876, 0.2733, 0.8165], ["O", 0.414, 0.0973, 0.8523], ["O", 0.7884, 0.347, 0.7849], ["O", 0.4796, 0.0231, 0.7711], ["O", 0.2975, 0.4438, 0.7483], ["O", 0.5974, 0.3256, 0.9339], ["Hf", 0.2853, 0.7251, 0.8279], ["O", 0.385, 0.3706, 0.4539], ["Nb", 0.4942, 0.96, 0.8196], ["Nb", 0.7813, 0.9042, 0.8413], ["Nb", 0.9731, 0.7239, 0.5076], ["O", 0.9292, 0.6424, 0.5618], ["O", 0.1012, 0.0081, 0.7854], ["O", 0.3207, 0.9028, 0.8287], ["O", 0.5408, 0.5332, 0.4838], ["Hf", 0.6408, 0.6853, 0.8055], ["O", 0.1882, 0.84, 0.8941], ["Hf", 0.0164, 0.7786, 0.6699], ["O", 0.6449, 0.2691, 0.8437], ["O", 0.1302, 0.0799, 0.5644], ["O", 0.691, 0.216, 0.4868], ["O", 0.6786, 0.716, 0.7408], ["O", 0.6827, 0.8513, 0.5853]]}, "structure_after_r2scan": {"lattice_angstrom": [[11.229, 0.0, 0.0], [0.0, 11.229, 0.0], [0.0, 0.0, 31.841]], "sites_fractional": [["Ge", 0.9986, 0.9883, 0.4339], ["Ge", 0.2695, 0.27, 0.4396], ["Ge", 0.9704, 0.4807, 0.4419], ["Ge", 0.2314, 0.7698, 0.438], ["Ge", 0.4538, 0.9676, 0.4448], ["Ge", 0.755, 0.2704, 0.4402], ["Ge", 0.4794, 0.4794, 0.4356], ["Ge", 0.7825, 0.7768, 0.4408], ["Ge", 0.3672, 0.1186, 0.3977], ["Ge", 0.3576, 0.6238, 0.3989], ["Ge", 0.8632, 0.1231, 0.3984], ["Ge", 0.8688, 0.6237, 0.3952], ["Si", 0.122, 0.3778, 0.3993], ["Si", 0.122, 0.8802, 0.3881], ["Si", 0.6247, 0.3782, 0.394], ["Si", 0.6192, 0.879, 0.4029], ["Si", 0.2506, 0.0013, 0.3503], ["Si", 0.243, 0.4975, 0.3534], ["Si", 0.7425, 0.9967, 0.3546], ["Si", 0.7471, 0.4989, 0.3515], ["Ge", 0.9987, 0.2483, 0.355], ["Ge", 0.9984, 0.7461, 0.3507], ["Ge", 0.5, 0.2458, 0.3535], ["Ge", 0.4992, 0.7485, 0.3563], ["Ge", 0.1264, 0.1236, 0.3086], ["Ge", 0.3736, 0.3764, 0.3086], ["Ge", 0.1264, 0.6236, 0.3086], ["Ge", 0.3736, 0.8764, 0.3086], ["Ge", 0.6264, 0.1236, 0.3086], ["Ge", 0.8736, 0.3764, 0.3086], ["Ge", 0.6264, 0.6236, 0.3086], ["Ge", 0.8736, 0.8764, 0.3086], ["Ge", 0.0014, 0.9986, 0.2635], ["Ge", 0.2486, 0.2514, 0.2635], ["Ge", 0.0014, 0.4986, 0.2635], ["Ge", 0.2486, 0.7514, 0.2635], ["Ge", 0.5014, 0.9986, 0.2635], ["Ge", 0.7486, 0.2514, 0.2635], ["Ge", 0.5014, 0.4986, 0.2635], ["Ge", 0.7486, 0.7514, 0.2635], ["Ge", 0.3736, 0.1236, 0.2194], ["Ge", 0.3736, 0.6236, 0.2194], ["Ge", 0.8736, 0.1236, 0.2194], ["Ge", 0.8736, 0.6236, 0.2194], ["Si", 0.1264, 0.3764, 0.2194], ["Si", 0.1264, 0.8764, 0.2194], ["Si", 0.6264, 0.3764, 0.2194], ["Si", 0.6264, 0.8764, 0.2194], ["Si", 0.2486, 0.9986, 0.1763], ["Si", 0.2486, 0.4986, 0.1763], ["Si", 0.7486, 0.9986, 0.1763], ["Si", 0.7486, 0.4986, 0.1763], ["Ge", 0.0014, 0.2514, 0.1763], ["Ge", 0.0014, 0.7514, 0.1763], ["Ge", 0.5014, 0.2514, 0.1763], ["Ge", 0.5014, 0.7514, 0.1763], ["Ge", 0.1264, 0.1236, 0.1322], ["Ge", 0.3736, 0.3764, 0.1322], ["Ge", 0.1264, 0.6236, 0.1322], ["Ge", 0.3736, 0.8764, 0.1322], ["Ge", 0.6264, 0.1236, 0.1322], ["Ge", 0.8736, 0.3764, 0.1322], ["Ge", 0.6264, 0.6236, 0.1322], ["Ge", 0.8736, 0.8764, 0.1322], ["Ge", 0.0033, 0.9985, 0.0866], ["Ge", 0.2514, 0.2523, 0.0854], ["Ge", 0.9977, 0.5035, 0.0883], ["Ge", 0.2529, 0.7509, 0.0865], ["Ge", 0.4933, 0.0107, 0.0874], ["Ge", 0.7506, 0.2473, 0.086], ["Ge", 0.5059, 0.4928, 0.0843], ["Ge", 0.7512, 0.7476, 0.0885], ["Ge", 0.3732, 0.1341, 0.0354], ["Ge", 0.3793, 0.6225, 0.0411], ["Ge", 0.88, 0.1225, 0.0412], ["Ge", 0.8714, 0.6233, 0.0411], ["Si", 0.1292, 0.3875, 0.0461], ["Si", 0.1344, 0.8842, 0.0425], ["Si", 0.6319, 0.3657, 0.0383], ["Si", 0.6297, 0.884, 0.0519], ["Si", 0.2726, 0.9822, 0.9962], ["Si", 0.2269, 0.525, 0.0016], ["Si", 0.7377, 0.0024, 0.0054], ["Si", 0.7791, 0.4698, 0.0002], ["Ge", 0.9938, 0.2766, 0.0035], ["Ge", 0.0269, 0.736, 0.0038], ["Ge", 0.5341, 0.2214, 0.9826], ["Ge", 0.493, 0.7842, 0.007], ["O", 0.7047, 0.1579, 0.6562], ["O", 0.6316, 0.6674, 0.647], ["O", 0.8036, 0.3289, 0.5551], ["O", 0.4346, 0.6092, 0.584], ["Hf", 0.7293, 0.9879, 0.6232], ["O", 0.7756, 0.7306, 0.8268], ["O", 0.5511, 0.7823, 0.5176], ["O", 0.6745, 0.8355, 0.8889], ["Hf", 0.9706, 0.4862, 0.6676], ["O", 0.4917, 0.0161, 0.4959], ["O", 0.9965, 0.2337, 0.7711], ["O", 0.1091, 0.7574, 0.725], ["O", 0.9886, 0.79, 0.952], ["O", 0.2342, 0.2222, 0.4904], ["Hf", 0.7914, 0.2188, 0.8667], ["O", 0.0664, 0.2317, 0.9568], ["O", 0.624, 0.607, 0.8691], ["Nb", 0.7179, 0.598, 0.6973], ["Hf", 0.3374, 0.4945, 0.9025], ["Hf", 0.1323, 0.2568, 0.9017], ["Nb", 0.7337, 0.225, 0.7062], ["O", 0.3401, 0.6707, 0.888], ["Hf", 0.2824, 0.9827, 0.8884], ["O", 0.868, 0.0678, 0.5932], ["Nb", 0.092, 0.1663, 0.517], ["O", 0.3487, 0.6215, 0.6797], ["O", 0.6337, 0.0197, 0.851], ["O", 0.7926, 0.4103, 0.8835], ["O", 0.8777, 0.0974, 0.8314], ["O", 0.6362, 0.8784, 0.792], ["O", 0.9734, 0.478, 0.8137], ["O", 0.4772, 0.759, 0.8283], ["O", 0.6357, 0.0701, 0.5735], ["Hf", 0.9349, 0.4398, 0.5513], ["O", 0.5877, 0.508, 0.7862], ["Nb", 0.6032, 0.9398, 0.5323], ["O", 0.4499, 0.9078, 0.8979], ["O", 0.9218, 0.8559, 0.456], ["O", 0.1065, 0.4381, 0.8959], ["Hf", 0.5124, 0.7345, 0.9], ["O", 0.1396, 0.0968, 0.8698], ["O", 0.9895, 0.5416, 0.4942], ["Hf", 0.0122, 0.9615, 0.5906], ["O", 0.282, 0.4613, 0.9608], ["O", 0.7703, 0.0872, 0.7346], ["Hf", 0.2136, 0.5982, 0.7193], ["O", 0.9575, 0.6258, 0.8871], ["O", 0.8774, 0.8499, 0.6244], ["O", 0.8672, 0.3711, 0.4594], ["O", 0.6286, 0.0893, 0.9881], ["O", 0.9991, 0.8524, 0.5422], ["O", 0.1312, 0.6251, 0.9862], ["O", 0.6857, 0.9182, 0.6786], ["O", 0.2829, 0.673, 0.7709], ["Nb", 0.956, 0.4659, 0.8705], ["O", 0.4935, 0.5695, 0.9345], ["Nb", 0.2866, 0.3807, 0.802], ["O", 0.7366, 0.9706, 0.5056], ["O", 0.4844, 0.4251, 0.8748], ["O", 0.0555, 0.3252, 0.5332], ["Hf", 0.4739, 0.2383, 0.8805], ["Hf", 0.9366, 0.3969, 0.7572], ["O", 0.2402, 0.0245, 0.9489], ["O", 0.6537, 0.4565, 0.6956], ["O", 0.7198, 0.5272, 0.9579], ["O", 0.098, 0.8962, 0.6395], ["Hf", 0.0243, 0.8429, 0.7727], ["O", 0.8751, 0.3242, 0.6986], ["O", 0.1256, 0.7304, 0.4786], ["O", 0.3466, 0.8587, 0.4599], ["Hf", 0.7419, 0.9043, 0.7358], ["O", 0.4345, 0.3045, 0.8074], ["Nb", 0.039, 0.1379, 0.8155], ["O", 0.9266, 0.1349, 0.5102], ["Hf", 0.7786, 0.7012, 0.5985], ["Hf", 0.6234, 0.9896, 0.9242], ["O", 0.0856, 0.7526, 0.8224], ["Hf", 0.7744, 0.1647, 0.5379], ["Nb", 0.6245, 0.4808, 0.9106], ["O", 0.1006, 0.0497, 0.4688], ["O", 0.3082, 0.2995, 0.8961], ["O", 0.7621, 0.9323, 0.9626], ["O", 0.9018, 0.8391, 0.7167], ["O", 0.5605, 0.7943, 0.957], ["O", 0.5852, 0.2615, 0.7364], ["O", 0.2733, 0.5127, 0.8379], ["O", 0.3677, 0.875, 0.9933], ["O", 0.9719, 0.2741, 0.868], ["O", 0.8543, 0.626, 0.6525], ["Hf", 0.5457, 0.6177, 0.535], ["O", 0.6908, 0.5846, 0.5646], ["O", 0.8631, 0.9037, 0.7888], ["Nb", 0.4551, 0.6791, 0.6374], ["O", 0.4886, 0.1278, 0.9317], ["O", 0.8017, 0.7081, 0.4912], ["O", 0.0918, 0.6175, 0.6632], ["O", 0.8837, 0.3804, 0.9835], ["O", 0.4285, 0.8275, 0.63], ["O", 0.9799, 0.4305, 0.6108], ["Nb", 0.0148, 0.7857, 0.8949], ["Nb", 0.6035, 0.3444, 0.7868], ["O", 0.7427, 0.1244, 0.912], ["O", 0.0747, 0.4591, 0.721], ["O", 0.9126, 0.8982, 0.8744], ["O", 0.8624, 0.5459, 0.7248], ["O", 0.1707, 0.2724, 0.8193], ["O", 0.4005, 0.0928, 0.8531], ["O", 0.7717, 0.3375, 0.78], ["O", 0.4566, 0.0174, 0.7711], ["O", 0.2825, 0.441, 0.7498], ["O", 0.5811, 0.3234, 0.9345], ["Hf", 0.2691, 0.7214, 0.8288], ["O", 0.3866, 0.3653, 0.4544], ["Nb", 0.4778, 0.9548, 0.8192], ["Nb", 0.7638, 0.8988, 0.8407], ["Nb", 0.971, 0.7243, 0.5064], ["O", 0.9218, 0.6414, 0.5608], ["O", 0.0871, 0.0039, 0.7859], ["O", 0.305, 0.8983, 0.8293], ["O", 0.5387, 0.5307, 0.483], ["Hf", 0.6234, 0.6802, 0.804], ["O", 0.1718, 0.8351, 0.8933], ["Hf", 0.0067, 0.7771, 0.6693], ["O", 0.6301, 0.2622, 0.8419], ["O", 0.1243, 0.0804, 0.5655], ["O", 0.6901, 0.213, 0.4855], ["O", 0.6694, 0.7099, 0.7399], ["O", 0.6772, 0.8469, 0.585]]}, "definitions": "The barrier for holes is the channel's valence edge less the insulator's, and that for electrons is the insulator's conduction edge less the channel's. By our own rule, the glass's valence edge passes over one filled level for every 20 anions, which in oxides usually puts it 0.2 to 0.7 eV under the highest, and with nitrogen can put it further. Its conduction edge passes over up to as many empty levels that are spread over fewer than ten atoms.", "run_times": ["r²SCAN and HSE06 on the channel's crystal in our DFT code (8 atoms): 227 s on 16 vCPUs (AMD EPYC).", "melt, quench and vibrations of the glass with PET-MAD, 6 runs (96 atoms): 1,964 to 2,461 s each on 4 vCPUs (AMD EPYC).", "r²SCAN relaxation of the glass in our DFT code, 6 runs (96 atoms): 124 to 821 s each on 16 vCPUs (AMD EPYC).", "levels of the glass in our DFT code, once with HSE06 and twice with dielectric-dependent PBE0, 6 runs (96 atoms): 454 to 756 s each on 16 vCPUs (AMD EPYC, Intel Xeon).", "melt and quench of the insulator on the channel with PET-MAD, 10 runs (216 atoms): 1,114 to 1,412 s each on 16 vCPUs (AMD EPYC).", "r²SCAN relaxation of the stack in our DFT code, 10 runs (216 atoms): 258 to 770 s each on 16 vCPUs (AMD EPYC, Intel Xeon)."]}